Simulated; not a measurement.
{"formula": "Fe2O(CO3)2", "space_group": "P321", "property": "magnetic ground state among collinear orders", "method": {"name": "r²SCAN+U (U = 2.5 eV on Fe)", "program": "dft", "known_error": "On oxides and halides with a U in our tests, it told rightly whether a magnet has a net moment or is an antiferromagnet in 158 of 184, missed measured ordered moments by 0.3 μB on average, and gave an order to 10 of 11 that really have none. Its competing phases and elements may have used any of our builds. Put on one zero, their energies agreed within 0.13 meV per atom in nine of ten, but about one magnetic run in fifty ended in another state."}, "notes": ["The moments are spins alone, and a site's is that within a sphere whose radius is about 0.4 of its atom's shortest bond.", "A label such as Fe1 counts that element's sites, in the structure's order.", "In our tests on oxides, the gap in r²SCAN with a U missed measured ones by 0.5 eV on average, and was about as often too wide as too narrow."], "caution": "Some of these results are doubtful; see the notes after them.", "structure": {"cell": {"a": 8.19, "c": 10.177}, "sites": [["Fe", "2c", 0, 0, 0.1734], ["Fe", "2d", "1/3", "2/3", 0.276], ["Fe", "2d", "1/3", "2/3", 0.6234], ["C", "6g", 0.0106, 0.3368, 0.7438], ["O", "1a", 0, 0, 0], ["O", "2d", "1/3", "2/3", 0.4499], ["O", "6g", 0.085, 0.4995, 0.6896], ["O", "6g", 0.1017, 0.2483, 0.7517], ["O", "6g", 0.1574, 0.42, 0.2097]], "relaxed_in": "r²SCAN+U (U = 2.5 eV on Fe)", "starting_structure": "a calculated one from the Materials Project"}, "values": {"magnetic_order": "antiferromagnetic", "kind_of_order_is_decided_in_this_method": true, "net_moment_μB_per_formula_unit": 0.0, "site_moments_μB": {"Fe1": [3.66, -3.66], "Fe2": [3.66, -3.66], "Fe3": [3.66, -3.66], "O4": [0.06, -0.06], "O3": [0.06, -0.06], "O5": [0.08, -0.08]}, "list_of_orders": [{"order": "the ground state's order (spins opposed in all of the Fe1–Fe1 pairs at 3.59 Å, all of the Fe2–Fe3 pairs at 3.59 Å, none at 4.83 Å and all of the Fe1–Fe2 pairs at 4.85 Å)", "energy_meV_per_magnetic_atom": -174}, {"order": "spins opposed in all of the Fe1–Fe1 pairs at 3.59 Å, all of the Fe2–Fe3 pairs at 3.59 Å, 2/3 at 4.83 Å and 2/3 of the Fe1–Fe2 pairs at 4.85 Å", "energy_meV_per_magnetic_atom": -173}, {"order": "spins opposed in all of the Fe1–Fe1 pairs at 3.59 Å, all of the Fe2–Fe3 pairs at 3.59 Å, all at 4.83 Å and none of the Fe1–Fe2 pairs at 4.85 Å", "energy_meV_per_magnetic_atom": -173}, {"order": "parallel spins", "energy_meV_per_magnetic_atom": 0}]}, "ground_state": {"method": "r²SCAN+U", "program": "dft", "energy_above_hull_meV_per_atom": 72}, "notes_on_the_results": {"notes": ["By their coarse meshes of k-points, the list's energies can be several meV off.", "The crystal's relaxation began in space group C2 with 33 atoms in the primitive cell, and ended within 0.03 Å of the higher symmetry of space group P321.", "Spins are opposed in all of the Fe1–Fe1 pairs at 3.53 Å and in all of the Fe2–Fe3 pairs at 3.54 Å. The pairs that O bridges at over 140° are Fe–O–Fe at 3.53 Å (180°), all opposed.", "This is the lowest state found from 52 collinear starts. The list's distances and energies, per Fe, are from rougher runs with fewer k-points, on the structure relaxed from parallel spins. With the two compared states relaxed and with the full k-points, this state lies 186 meV per Fe below parallel spins. The list leaves out further states, from −173 up."]}}